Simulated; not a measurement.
{"formula": "AgSnAsTe3", "space_group": "P2_1/m", "property": "band gap", "method": {"name": "HSE06, without phonons or spin–orbit coupling, but for the values that name the coupling", "program": "dft", "known_error": "In our tests on 80 compounds of Cu or Ag, HSE06 missed the measured gap by 0.35 eV on average, and was usually too narrow."}, "notes": ["HSE06's band edges were sought on its k-mesh, at points where the ground state's bands lie at or near their edges, and where its own levels pointed to a narrower gap. So a place that symmetry doesn't fix is usually taken from those bands, and is only rough.", "The change that spin–orbit coupling makes to the gap is from HSE06 made self-consistent with it.", "Coordinates of k are in the reciprocal axes of the conventional cell."], "structure": {"cell": {"a": 8.567, "b": 4.177, "c": 9.691, "beta": 102.17}, "sites": [["Ag", "2e", 0.07, 0.25, 0.0906], ["Sn", "2e", 0.2111, 0.25, 0.7796], ["As", "2e", 0.6828, 0.25, 0.6139], ["Te", "2e", 0.1002, 0.25, 0.3812], ["Te", "2e", 0.5656, 0.25, 0.338], ["Te", "2e", 0.7236, 0.25, 0.9823]], "relaxed_in": "r²SCAN+rVV10", "starting_structure": "a calculated one from the Alexandria database"}, "values": {"band_gap_eV": 0.65, "gap_type": "indirect", "valence_top_at": "near k = (0.16, 0.05, −0.23)", "conduction_bottom_at": "near k = (0, 0.44, 0.17)", "least_direct_gap_eV": 0.92, "least_direct_gap_at": "near k = (0.16, 0, 0.43)", "band_gap_with_spin_orbit_eV": 0.57, "least_direct_gap_with_spin_orbit_eV": 0.86}, "ground_state": {"method": "r²SCAN+rVV10", "program": "dft", "energy_above_hull_meV_per_atom": 70, "band_gap_eV": 0.43, "band_gap_with_spin_orbit_eV": 0.37, "magnetic_order": "none"}, "run_times": {"this_property": ["HSE06 single point with band energies, 2 runs (12 atoms): 18 s (12 k-points, bands at 3 k-points) and 48 s (48 k-points, bands at 10 k-points) on 16 vCPUs (AMD EPYC).", "HSE06 single point (12 atoms, 48 k-points): 26 s on 16 vCPUs (AMD EPYC).", "HSE06+SOC single point with band energies (12 atoms, 12 k-points, bands at 3 k-points): 76 s on 32 vCPUs (AMD EPYC).", "Together these used 65 vCPU-minutes."]}}